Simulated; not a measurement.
{"formula": "CeNiBiH2", "space_group": "P6_3/mmc", "property": "electric field gradients and quadrupole couplings", "method": {"name": "r²SCAN", "program": "our DFT code", "known_error": "In our tests on 74 crystals, none a known magnet or with a U, 83 quadrupole couplings lay typically 10% from the measured ones, but small ones can be far off, and in four salts with nearly degenerate d orbitals Fe's Mössbauer splittings were mostly 1.6 to 3 times too large."}, "notes": ["The gradients are for atoms at rest. Vzz is the tensor's principal value of largest size. A coupling is the size of eQVzz/h, for the isotope's tabulated quadrupole moment Q (Stone, IAEA, INDC(NDS)-0833, 2021, and for Bi arXiv:2503.19488). The gradients are calculated with harder PAW data than usual, which can change the gradients at elements other than Bi by about a tenth.", "Spin–orbit coupling is left out, which can move the gradients at and beside Ce and Bi. In our tests it moved some heavy elements' by next to nothing, and Bi's in Bi₂Se₃ by over half.", "The gradient at Ni is less sure than the known error says. In our repeats of gradients over 0.3 × 10²¹ V/m² that passed our other checks, our DFT code's and VASP's sizes differed by over a quarter at 17 of 48 sites of Ni and 12 of 44 of Ir, against 4% of all others.", "The gradients are those of the magnetic state, whose order, uneven filling of the orbitals or slight distortion can give a site a gradient or an asymmetry that the structure's symmetry forbids. Where it makes a site's atoms differ, the largest is given. An NQR line leaves out the hyperfine field of that order, which would split it.", "Our tests had no ²H.", "The remaining notes are on the crystal's structure and ground state.", "r²SCAN leaves the 4f electron of trivalent Ce at the Fermi level, which can make an insulator a metal. A partly filled 4f shell has several states in r²SCAN, and a calculation can end in one that is up to 0.1 eV per atom above the lowest.", "r²SCAN can give a metal moments that are too large, or that the real one lacks, and can choose the wrong order."], "caution": "Some of these results are doubtful; see the notes after them.", "values": {"sites": {"Ce": {"Vzz_1e21_V_per_m2": null}, "Ni": {"Vzz_1e21_V_per_m2": 1.87, "asymmetry": 0.02, "isotope": "61Ni", "quadrupole_coupling_size_MHz": 7.33, "highest_NQR_line_MHz": 3.67}, "Bi": {"Vzz_1e21_V_per_m2": 21.6, "asymmetry": 0.01, "Vzz_axis": "along c (towards a neighbouring H)", "isotope": "209Bi", "quadrupole_coupling_size_MHz": 220, "highest_NQR_line_MHz": 36.7}, "H": {"Vzz_1e21_V_per_m2": 0.62, "asymmetry": 0.0, "isotope": "2H", "quadrupole_coupling_size_MHz": 0.043, "highest_NQR_line_MHz": 0.032}}}, "structure": {"cell": {"a": 4.46, "c": 8.747}, "sites": [["Ce", "2a", 0, 0, 0], ["Ni", "2c", "1/3", "2/3", 0.25], ["Bi", "2d", "1/3", "2/3", 0.75], ["H", "4f", "1/3", "2/3", 0.0697]], "relaxed_in": "r²SCAN", "starting_structure": "a calculated one, made by putting other elements into a structure from the Materials Project or the Crystallography Open Database and relaxing it with the learned potential PET-OMat"}, "ground_state": {"method": "r²SCAN", "program": "our DFT code", "energy_above_hull_meV_per_atom": 11, "magnetic_order": "antiferromagnetic", "kind_of_order_is_decided_in_this_method": false}, "notes_on_the_results": {"notes": ["In 10²¹ V/m², Vzz comes out as −1.61 (asymmetry 0.28) at Ce. That isn't given as a value, since the f shell may be partly filled, and this calculation can't be relied on for which of its orbitals are filled.", "By Löwdin's projections, Bi's p orbital along the axis of Vzz holds 1.11 electrons, and the two across it 1.24 each on average. These counts move charge from anions to cations, so they compare only between sites with like neighbours, and to about 0.03 electron. In our tests an imbalance of under 0.2 electron followed the gradient poorly.", "At Ni and H, a coarser mesh of k-points may change the gradient by up to a quarter, or by 0.04 × 10²¹ V/m² where it is small.", "The remaining notes are on the crystal's structure and ground state.", "The magnetic order is undecided, since the states that were compared may fill their orbitals differently.", "Spin–orbit coupling takes the ground state's density of states at the Fermi level from 0.17 to 0.13 per eV per atom."]}, "run_times": {"this_property": ["Our DFT code, r²SCAN single point with electric field gradients (20 atoms, 600 k-points, spin-polarised, 800 eV cutoff): 11 min on 16 vCPUs (Intel Xeon).", "Our DFT code, r²SCAN single point with electric field gradients (20 atoms, 320 k-points, spin-polarised, 800 eV cutoff): 14 min on 32 vCPUs (Intel Xeon).", "Our DFT code, r²SCAN single point (20 atoms, 320 k-points, spin-polarised): 3.3 min on 16 vCPUs (AMD EPYC).", "Together these used 11 vCPU-hours."]}}